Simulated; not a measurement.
{"formula": "BiMgSc2O6", "space_group": "R3", "property": "effective masses", "method": {"name": "r²SCAN without spin–orbit coupling or phonons, as the bare bands' conductivity masses, averaged over each edge's carriers at 300 K", "program": "The DFT code and BoltzTraP2 26.3.1"}, "notes": ["A carrier's mass is the harmonic mean over directions.", "The distance to the next band is the least at one k-point, among the states within 0.1 eV of the edge.", "The moments are held in their order, which a real crystal may have lost at 300 K. Another order, even of nearly the same energy, can halve or double a heavy mass.", "The remaining notes are on the crystal's structure and ground state.", "r²SCAN can choose the wrong magnetic order, or give one to a crystal that really has none."], "caution": "Some of these results are doubtful; see the notes after them.", "values": {"electron_mass_mₑ": 6.2, "electron_masses_by_direction_mₑ": {"in the ab plane": 4.4, "along c": 33}, "electron_density_of_states_mass_mₑ": 10, "effective_density_of_conduction_states_at_300_K_per_cm3": 8.1e+20, "distance_to_the_next_conduction_band_of_its_spin_eV": 3.46, "hole_mass_mₑ": 11, "hole_masses_by_direction_mₑ": {"in the ab plane": 9.1, "along c": 24}, "hole_density_of_states_mass_mₑ": 22, "effective_density_of_valence_states_at_300_K_per_cm3": 2.7e+21, "distance_to_the_next_valence_band_of_its_spin_eV": 1.27}, "structure": {"cell": {"a": 5.435, "c": 14.383}, "sites": [["Bi", "3a", 0, 0, 0], ["Mg", "3a", 0, 0, 0.4944], ["Sc", "3a", 0, 0, 0.2809], ["Sc", "3a", 0, 0, 0.7875], ["O", "9b", 0.008, 0.7019, 0.8868], ["O", "9b", 0.0313, 0.395, 0.055]], "relaxed_in": "r²SCAN", "starting_structure": "a calculated one from the Alexandria database"}, "ground_state": {"method": "r²SCAN", "program": "dft", "energy_above_hull_meV_per_atom": 98, "magnetic_order": "antiferromagnetic"}, "notes_on_the_results": {"notes": ["The gap of these bands, 0.52 eV, is well under HSE06's, 1.27, so their edges may be other states than the real ones, or have other shapes.", "The magnetic cell is twice as large as the crystal's primitive cell. That folds the bands, so the next band can be the same one, brought from another wavevector.", "The remaining notes are on the crystal's structure and ground state.", "Where a spin is spread over several atoms, as here, the gap in r²SCAN was typically about half of HSE06's in our tests.", "By the formula's charges, its Bi has a partly filled s shell, so in the real crystal those ions may split into two valences, and have no moments. In our tests the lowest forms of BaBiO₃, SrBiO₃ and BiO₂ had two Bi sites and no moments."], "on_the_method": {"known_error": "We have no test on magnets or on bands as narrow as its electrons' and holes', whose masses depend strongly on the functional, and whose real carriers often hop as small polarons."}}, "run_times": {"this_property": ["r²SCAN single point with band energies, 6 runs (20 atoms, 400 k-points, spin-polarised): from 24 s (bands at 2 k-points) to 98 s (bands at 320 k-points) on 16 vCPUs (AMD EPYC), summing to 6.2 min.", "BoltzTraP2, band interpolation and Boltzmann transport (20 atoms, 4 bands, 321 irreducible k-points): 5 s on 4 vCPUs (AMD EPYC).", "Together these used 1.7 vCPU-hours."]}}